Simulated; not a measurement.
{"formula": "Zr7O11N2", "space_group": "P1", "property": "infrared spectrum", "method": {"name": "r²SCAN, from the harmonic vibrations at Γ and the Born charges", "program": "dft", "known_error": "In our tests of r²SCAN on 200 measured infrared and Raman lines of 41 crystals, half of the frequencies were within 1.6% and nine in ten within 7%, soft ones worst, but no intensity was compared with a measurement."}, "notes": ["By symmetry, the optical modes are 117A, seen in both Raman and infrared spectra.", "Only a few kinds of bond are examined in naming a mode's motion, so it may also stretch others.", "The lines are at their harmonic, transverse frequencies. Stability away from Γ wasn't calculated. Intensities are areas, averaged over directions and for a mole of the formula as it's written. A relative one has the largest as 100. Only the main shares of the kinetic energy are given.", "The remaining notes are on the crystal's structure and ground state.", "The gap in r²SCAN is typically 20 to 30% too narrow, by our tests."], "caution": "Some of these results are doubtful; see the notes after them.", "structure": {"cell": {"a": 8.08, "b": 8.09, "c": 8.12, "alpha": 72.8, "beta": 72.28, "gamma": 72.46}, "sites": [["Zr", "1a", 0, 0, 0], ["Zr", "1a", 0.0128, 0.8403, 0.6352], ["Zr", "1a", 0.0834, 0.5769, 0.284], ["Zr", "1a", 0.1568, 0.3866, 0.9206], ["Zr", "1a", 0.2127, 0.1876, 0.5854], ["Zr", "1a", 0.3302, 0.9456, 0.2369], ["Zr", "1a", 0.3958, 0.6948, 0.8932], ["Zr", "1a", 0.4401, 0.5077, 0.5375], ["Zr", "1a", 0.5212, 0.317, 0.1823], ["Zr", "1a", 0.6052, 0.1012, 0.7932], ["Zr", "1a", 0.6917, 0.8857, 0.4111], ["Zr", "1a", 0.7474, 0.702, 0.0441], ["Zr", "1a", 0.8064, 0.491, 0.7146], ["Zr", "1a", 0.893, 0.2254, 0.3389], ["O", "1a", 0.1144, 0.0537, 0.4419], ["O", "1a", 0.1201, 0.144, 0.1164], ["O", "1a", 0.2007, 0.9408, 0.7674], ["O", "1a", 0.2087, 0.8007, 0.1162], ["O", "1a", 0.2517, 0.7353, 0.4468], ["O", "1a", 0.2734, 0.5959, 0.7648], ["O", "1a", 0.2855, 0.4717, 0.0779], ["O", "1a", 0.308, 0.4175, 0.392], ["O", "1a", 0.442, 0.0655, 0.4048], ["O", "1a", 0.4829, 0.1453, 0.0586], ["O", "1a", 0.5147, 0.871, 0.9381], ["O", "1a", 0.5668, 0.7644, 0.2734], ["O", "1a", 0.5793, 0.7004, 0.6296], ["O", "1a", 0.6401, 0.3881, 0.3508], ["O", "1a", 0.6489, 0.351, 0.6932], ["O", "1a", 0.7791, 0.1266, 0.1886], ["O", "1a", 0.8849, 0.7921, 0.1945], ["O", "1a", 0.9213, 0.6901, 0.509], ["O", "1a", 0.9503, 0.5985, 0.8249], ["O", "1a", 0.9504, 0.4746, 0.1572], ["O", "1a", 0.9843, 0.3671, 0.4853], ["O", "1a", 0.9962, 0.263, 0.8232], ["N", "1a", 0.3509, 0.2653, 0.7179], ["N", "1a", 0.6274, 0.5181, 0.9774], ["N", "1a", 0.7751, 0.0211, 0.5471], ["N", "1a", 0.8458, 0.9315, 0.8737]], "relaxed_in": "r²SCAN", "starting_structure": "a calculated one from the Materials Project"}, "values": {"infrared_active_lines": 117, "strongest_line_cm-1": 400, "its_intensity_km_per_mol": 1653, "total_intensity_km_per_mol": 27702, "highest_polar_longitudinal_frequency_cm-1": 784, "lines": [{"frequency_cm-1": 82, "symmetry": "A", "relative_intensity": 7, "raman_active": true, "kinetic_energy": "Zr 74%, O 25%"}, {"frequency_cm-1": 93, "symmetry": "A", "relative_intensity": 4, "raman_active": true, "kinetic_energy": "Zr 77%, O 22%"}, {"frequency_cm-1": 96, "symmetry": "A", "relative_intensity": 7, "raman_active": true, "kinetic_energy": "Zr 81%, O 18%"}, {"frequency_cm-1": 106, "symmetry": "A", "relative_intensity": 7, "raman_active": true, "kinetic_energy": "Zr 75%, O 24%"}, {"frequency_cm-1": 114, "symmetry": "A", "relative_intensity": 4, "raman_active": true, "kinetic_energy": "Zr 76%, O 24%"}, {"frequency_cm-1": 115, "symmetry": "A", "relative_intensity": 0, "raman_active": true, "kinetic_energy": "Zr 88%"}, {"frequency_cm-1": 117, "symmetry": "A", "relative_intensity": 5, "raman_active": true, "kinetic_energy": "Zr 80%, O 18%"}, {"frequency_cm-1": 123, "symmetry": "A", "relative_intensity": 1, "raman_active": true, "kinetic_energy": "Zr 90%"}, {"frequency_cm-1": 127, "symmetry": "A", "relative_intensity": 1, "raman_active": true, "kinetic_energy": "Zr 86%"}, {"frequency_cm-1": 136, "symmetry": "A", "relative_intensity": 0, "raman_active": true, "kinetic_energy": "Zr 91%"}, {"frequency_cm-1": 139, "symmetry": "A", "relative_intensity": 6, "raman_active": true, "kinetic_energy": "Zr 93%"}, {"frequency_cm-1": 144, "symmetry": "A", "relative_intensity": 1, "raman_active": true, "kinetic_energy": "Zr 91%"}, {"frequency_cm-1": 147, "symmetry": "A", "relative_intensity": 3, "raman_active": true, "kinetic_energy": "Zr 87%"}, {"frequency_cm-1": 152, "symmetry": "A", "relative_intensity": 5, "raman_active": true, "kinetic_energy": "Zr 91%"}, {"frequency_cm-1": 156, "symmetry": "A", "relative_intensity": 0, "raman_active": true, "kinetic_energy": "Zr 92%"}, {"frequency_cm-1": 157, "symmetry": "A", "relative_intensity": 5, "raman_active": true, "kinetic_energy": "Zr 94%"}, {"frequency_cm-1": 164, "symmetry": "A", "relative_intensity": 6, "raman_active": true, "kinetic_energy": "Zr 85%, O 15%"}, {"frequency_cm-1": 167, "symmetry": "A", "relative_intensity": 0, "raman_active": true, "kinetic_energy": "Zr 87%"}, {"frequency_cm-1": 171, "symmetry": "A", "relative_intensity": 31, "raman_active": true, "kinetic_energy": "Zr 71%, O 28%"}, {"frequency_cm-1": 172, "symmetry": "A", "relative_intensity": 5, "raman_active": true, "kinetic_energy": "Zr 84%"}, {"frequency_cm-1": 176, "symmetry": "A", "relative_intensity": 10, "raman_active": true, "kinetic_energy": "Zr 88%"}, {"frequency_cm-1": 181, "symmetry": "A", "relative_intensity": 9, "raman_active": true, "kinetic_energy": "Zr 68%, O 31%"}, {"frequency_cm-1": 186, "symmetry": "A", "relative_intensity": 9, "raman_active": true, "kinetic_energy": "Zr 76%, O 23%"}, {"frequency_cm-1": 194, "symmetry": "A", "relative_intensity": 9, "raman_active": true, "kinetic_energy": "Zr 71%, O 28%"}, {"frequency_cm-1": 200, "symmetry": "A", "relative_intensity": 0, "raman_active": true, "kinetic_energy": "Zr 81%, O 17%"}, {"frequency_cm-1": 206, "symmetry": "A", "relative_intensity": 6, "raman_active": true, "kinetic_energy": "Zr 63%, O 35%"}, {"frequency_cm-1": 212, "symmetry": "A", "relative_intensity": 12, "raman_active": true, "kinetic_energy": "Zr 51%, O 49%"}, {"frequency_cm-1": 218, "symmetry": "A", "relative_intensity": 24, "raman_active": true, "kinetic_energy": "Zr 64%, O 34%"}, {"frequency_cm-1": 223, "symmetry": "A", "relative_intensity": 7, "raman_active": true, "kinetic_energy": "Zr 75%, O 24%"}, {"frequency_cm-1": 229, "symmetry": "A", "relative_intensity": 29, "raman_active": true, "kinetic_energy": "O 52%, Zr 47%"}, {"frequency_cm-1": 236, "symmetry": "A", "relative_intensity": 37, "raman_active": true, "kinetic_energy": "Zr 51%, O 48%"}, {"frequency_cm-1": 238, "symmetry": "A", "relative_intensity": 31, "raman_active": true, "kinetic_energy": "Zr 55%, O 42%"}, {"frequency_cm-1": 242, "symmetry": "A", "relative_intensity": 9, "raman_active": true, "kinetic_energy": "Zr 51%, O 46%"}, {"frequency_cm-1": 248, "symmetry": "A", "relative_intensity": 13, "raman_active": true, "kinetic_energy": "Zr 50%, O 46%"}, {"frequency_cm-1": 253, "symmetry": "A", "relative_intensity": 7, "raman_active": true, "kinetic_energy": "Zr 55%, O 42%"}, {"frequency_cm-1": 257, "symmetry": "A", "relative_intensity": 24, "raman_active": true, "kinetic_energy": "O 55%, Zr 41%"}, {"frequency_cm-1": 259, "symmetry": "A", "relative_intensity": 9, "raman_active": true, "kinetic_energy": "Zr 68%, O 31%"}, {"frequency_cm-1": 268, "symmetry": "A", "relative_intensity": 21, "raman_active": true, "kinetic_energy": "O 55%, Zr 44%"}, {"frequency_cm-1": 270, "symmetry": "A", "relative_intensity": 12, "raman_active": true, "kinetic_energy": "O 48%, Zr 47%"}, {"frequency_cm-1": 274, "symmetry": "A", "relative_intensity": 13, "raman_active": true, "kinetic_energy": "Zr 56%, O 43%"}, {"frequency_cm-1": 280, "symmetry": "A", "relative_intensity": 17, "raman_active": true, "kinetic_energy": "Zr 57%, O 40%"}, {"frequency_cm-1": 283, "symmetry": "A", "relative_intensity": 9, "raman_active": true, "kinetic_energy": "Zr 60%, O 38%"}, {"frequency_cm-1": 288, "symmetry": "A", "relative_intensity": 9, "raman_active": true, "kinetic_energy": "Zr 70%, O 27%"}, {"frequency_cm-1": 292, "symmetry": "A", "relative_intensity": 31, "raman_active": true, "kinetic_energy": "Zr 60%, O 36%"}, {"frequency_cm-1": 295, "symmetry": "A", "relative_intensity": 24, "raman_active": true, "kinetic_energy": "Zr 50%, O 46%"}, {"frequency_cm-1": 296, "symmetry": "A", "relative_intensity": 26, "raman_active": true, "kinetic_energy": "Zr 59%, O 39%"}, {"frequency_cm-1": 297, "symmetry": "A", "relative_intensity": 76, "raman_active": true, "kinetic_energy": "O 54%, Zr 43%"}, {"frequency_cm-1": 301, "symmetry": "A", "relative_intensity": 18, "raman_active": true, "kinetic_energy": "O 50%, Zr 46%"}, {"frequency_cm-1": 311, "symmetry": "A", "relative_intensity": 41, "raman_active": true, "kinetic_energy": "O 54%, Zr 44%"}, {"frequency_cm-1": 315, "symmetry": "A", "relative_intensity": 16, "raman_active": true, "kinetic_energy": "O 58%, Zr 40%"}, {"frequency_cm-1": 316, "symmetry": "A", "relative_intensity": 40, "raman_active": true, "kinetic_energy": "O 57%, Zr 40%"}, {"frequency_cm-1": 323, "symmetry": "A", "relative_intensity": 5, "raman_active": true, "kinetic_energy": "O 66%, Zr 33%", "motion": "stretches Zr–O"}, {"frequency_cm-1": 325, "symmetry": "A", "relative_intensity": 24, "raman_active": true, "kinetic_energy": "O 63%, Zr 33%"}, {"frequency_cm-1": 331, "symmetry": "A", "relative_intensity": 19, "raman_active": true, "kinetic_energy": "O 62%, Zr 29%", "motion": "stretches Zr–O"}, {"frequency_cm-1": 333, "symmetry": "A", "relative_intensity": 51, "raman_active": true, "kinetic_energy": "O 65%, Zr 32%", "motion": "stretches Zr–O"}, {"frequency_cm-1": 335, "symmetry": "A", "relative_intensity": 41, "raman_active": true, "kinetic_energy": "O 73%, Zr 24%", "motion": "stretches Zr–O"}, {"frequency_cm-1": 340, "symmetry": "A", "relative_intensity": 42, "raman_active": true, "kinetic_energy": "O 64%, Zr 25%"}, {"frequency_cm-1": 345, "symmetry": "A", "relative_intensity": 7, "raman_active": true, "kinetic_energy": "O 73%, Zr 25%", "motion": "stretches Zr–O"}, {"frequency_cm-1": 354, "symmetry": "A", "relative_intensity": 20, "raman_active": true, "kinetic_energy": "O 78%", "motion": "stretches Zr–O"}, {"frequency_cm-1": 358, "symmetry": "A", "relative_intensity": 16, "raman_active": true, "kinetic_energy": "O 76%, Zr 19%", "motion": "stretches Zr–O"}, {"frequency_cm-1": 363, "symmetry": "A", "relative_intensity": 38, "raman_active": true, "kinetic_energy": "O 70%, Zr 17%", "motion": "stretches Zr–O"}, {"frequency_cm-1": 365, "symmetry": "A", "relative_intensity": 67, "raman_active": true, "kinetic_energy": "O 78%", "motion": "stretches Zr–O"}, {"frequency_cm-1": 374, "symmetry": "A", "relative_intensity": 51, "raman_active": true, "kinetic_energy": "O 73%, N 17%", "motion": "stretches Zr–O"}, {"frequency_cm-1": 377, "symmetry": "A", "relative_intensity": 73, "raman_active": true, "kinetic_energy": "O 79%", "motion": "stretches Zr–O"}, {"frequency_cm-1": 386, "symmetry": "A", "relative_intensity": 16, "raman_active": true, "kinetic_energy": "O 78%", "motion": "stretches Zr–O"}, {"frequency_cm-1": 392, "symmetry": "A", "relative_intensity": 21, "raman_active": true, "kinetic_energy": "O 68%, N 23%", "motion": "stretches Zr–O"}, {"frequency_cm-1": 396, "symmetry": "A", "relative_intensity": 82, "raman_active": true, "kinetic_energy": "O 76%", "motion": "stretches Zr–O"}, {"frequency_cm-1": 400, "symmetry": "A", "relative_intensity": 100, "raman_active": true, "kinetic_energy": "O 76%", "motion": "stretches Zr–O"}, {"frequency_cm-1": 406, "symmetry": "A", "relative_intensity": 18, "raman_active": true, "kinetic_energy": "O 74%", "motion": "stretches Zr–O"}, {"frequency_cm-1": 412, "symmetry": "A", "relative_intensity": 49, "raman_active": true, "kinetic_energy": "O 81%", "motion": "stretches Zr–O"}, {"frequency_cm-1": 416, "symmetry": "A", "relative_intensity": 23, "raman_active": true, "kinetic_energy": "O 75%", "motion": "stretches Zr–O"}, {"frequency_cm-1": 424, "symmetry": "A", "relative_intensity": 9, "raman_active": true, "kinetic_energy": "O 81%", "motion": "stretches Zr–O"}, {"frequency_cm-1": 427, "symmetry": "A", "relative_intensity": 8, "raman_active": true, "kinetic_energy": "O 68%, N 21%"}, {"frequency_cm-1": 435, "symmetry": "A", "relative_intensity": 10, "raman_active": true, "kinetic_energy": "O 83%", "motion": "stretches Zr–O"}, {"frequency_cm-1": 442, "symmetry": "A", "relative_intensity": 12, "raman_active": true, "kinetic_energy": "O 84%", "motion": "stretches Zr–O"}, {"frequency_cm-1": 448, "symmetry": "A", "relative_intensity": 4, "raman_active": true, "kinetic_energy": "O 75%, N 19%", "motion": "stretches Zr–O"}, {"frequency_cm-1": 456, "symmetry": "A", "relative_intensity": 14, "raman_active": true, "kinetic_energy": "O 84%", "motion": "stretches Zr–O"}, {"frequency_cm-1": 460, "symmetry": "A", "relative_intensity": 5, "raman_active": true, "kinetic_energy": "O 78%, N 18%", "motion": "stretches Zr–O"}, {"frequency_cm-1": 464, "symmetry": "A", "relative_intensity": 9, "raman_active": true, "kinetic_energy": "O 86%", "motion": "stretches Zr–O"}, {"frequency_cm-1": 467, "symmetry": "A", "relative_intensity": 6, "raman_active": true, "kinetic_energy": "O 86%", "motion": "stretches Zr–O"}, {"frequency_cm-1": 475, "symmetry": "A", "relative_intensity": 8, "raman_active": true, "kinetic_energy": "O 86%", "motion": "stretches Zr–O"}, {"frequency_cm-1": 478, "symmetry": "A", "relative_intensity": 0, "raman_active": true, "kinetic_energy": "O 89%", "motion": "stretches Zr–O"}, {"frequency_cm-1": 486, "symmetry": "A", "relative_intensity": 11, "raman_active": true, "kinetic_energy": "O 73%, N 24%", "motion": "stretches Zr–O"}, {"frequency_cm-1": 489, "symmetry": "A", "relative_intensity": 5, "raman_active": true, "kinetic_energy": "O 71%, N 26%", "motion": "stretches Zr–O"}, {"frequency_cm-1": 497, "symmetry": "A", "relative_intensity": 8, "raman_active": true, "kinetic_energy": "O 74%, N 25%", "motion": "stretches Zr–O"}, {"frequency_cm-1": 503, "symmetry": "A", "relative_intensity": 7, "raman_active": true, "kinetic_energy": "O 86%", "motion": "stretches Zr–O"}, {"frequency_cm-1": 504, "symmetry": "A", "relative_intensity": 16, "raman_active": true, "kinetic_energy": "O 86%", "motion": "stretches Zr–O"}, {"frequency_cm-1": 516, "symmetry": "A", "relative_intensity": 9, "raman_active": true, "kinetic_energy": "O 76%, N 19%", "motion": "stretches Zr–O"}, {"frequency_cm-1": 519, "symmetry": "A", "relative_intensity": 0, "raman_active": true, "kinetic_energy": "O 72%, N 27%"}, {"frequency_cm-1": 526, "symmetry": "A", "relative_intensity": 1, "raman_active": true, "kinetic_energy": "O 72%, N 27%", "motion": "stretches Zr–O"}, {"frequency_cm-1": 533, "symmetry": "A", "relative_intensity": 3, "raman_active": true, "kinetic_energy": "O 74%, N 23%", "motion": "stretches Zr–O"}, {"frequency_cm-1": 537, "symmetry": "A", "relative_intensity": 5, "raman_active": true, "kinetic_energy": "O 85%", "motion": "stretches Zr–O"}, {"frequency_cm-1": 544, "symmetry": "A", "relative_intensity": 4, "raman_active": true, "kinetic_energy": "O 79%, N 19%", "motion": "stretches Zr–O"}, {"frequency_cm-1": 544, "symmetry": "A", "relative_intensity": 6, "raman_active": true, "kinetic_energy": "O 68%, N 29%"}, {"frequency_cm-1": 553, "symmetry": "A", "relative_intensity": 1, "raman_active": true, "kinetic_energy": "O 78%, N 20%", "motion": "stretches Zr–O"}, {"frequency_cm-1": 561, "symmetry": "A", "relative_intensity": 2, "raman_active": true, "kinetic_energy": "O 89%", "motion": "stretches Zr–O"}, {"frequency_cm-1": 570, "symmetry": "A", "relative_intensity": 5, "raman_active": true, "kinetic_energy": "O 91%", "motion": "stretches Zr–O"}, {"frequency_cm-1": 577, "symmetry": "A", "relative_intensity": 0, "raman_active": true, "kinetic_energy": "O 88%", "motion": "stretches Zr–O"}, {"frequency_cm-1": 584, "symmetry": "A", "relative_intensity": 2, "raman_active": true, "kinetic_energy": "O 78%, N 21%", "motion": "stretches Zr–O"}, {"frequency_cm-1": 585, "symmetry": "A", "relative_intensity": 3, "raman_active": true, "kinetic_energy": "O 85%", "motion": "stretches Zr–O"}, {"frequency_cm-1": 598, "symmetry": "A", "relative_intensity": 0, "raman_active": true, "kinetic_energy": "O 79%, N 20%", "motion": "stretches Zr–O"}, {"frequency_cm-1": 601, "symmetry": "A", "relative_intensity": 0, "raman_active": true, "kinetic_energy": "O 75%, N 23%", "motion": "stretches Zr–O"}, {"frequency_cm-1": 605, "symmetry": "A", "relative_intensity": 2, "raman_active": true, "kinetic_energy": "O 69%, N 29%", "motion": "stretches Zr–O"}, {"frequency_cm-1": 611, "symmetry": "A", "relative_intensity": 2, "raman_active": true, "kinetic_energy": "O 88%", "motion": "stretches Zr–O"}, {"frequency_cm-1": 623, "symmetry": "A", "relative_intensity": 0, "raman_active": true, "kinetic_energy": "O 66%, N 32%", "motion": "stretches Zr–O"}, {"frequency_cm-1": 660, "symmetry": "A", "relative_intensity": 5, "raman_active": true, "kinetic_energy": "O 77%, N 20%", "motion": "stretches Zr–O"}, {"frequency_cm-1": 664, "symmetry": "A", "relative_intensity": 3, "raman_active": true, "kinetic_energy": "O 68%, N 29%", "motion": "stretches Zr–O"}, {"frequency_cm-1": 675, "symmetry": "A", "relative_intensity": 3, "raman_active": true, "kinetic_energy": "O 78%, N 19%", "motion": "stretches Zr–O"}, {"frequency_cm-1": 679, "symmetry": "A", "relative_intensity": 4, "raman_active": true, "kinetic_energy": "O 74%, N 23%", "motion": "stretches Zr–O"}, {"frequency_cm-1": 684, "symmetry": "A", "relative_intensity": 2, "raman_active": true, "kinetic_energy": "O 87%", "motion": "stretches Zr–O"}, {"frequency_cm-1": 691, "symmetry": "A", "relative_intensity": 3, "raman_active": true, "kinetic_energy": "O 72%, N 24%", "motion": "stretches Zr–O"}, {"frequency_cm-1": 707, "symmetry": "A", "relative_intensity": 4, "raman_active": true, "kinetic_energy": "O 63%, N 33%", "motion": "stretches Zr–O"}, {"frequency_cm-1": 708, "symmetry": "A", "relative_intensity": 2, "raman_active": true, "kinetic_energy": "O 72%, N 24%", "motion": "stretches Zr–O"}, {"frequency_cm-1": 713, "symmetry": "A", "relative_intensity": 2, "raman_active": true, "kinetic_energy": "O 62%, N 34%", "motion": "stretches Zr–O"}, {"frequency_cm-1": 723, "symmetry": "A", "relative_intensity": 2, "raman_active": true, "kinetic_energy": "O 76%, N 20%", "motion": "stretches Zr–O"}, {"frequency_cm-1": 734, "symmetry": "A", "relative_intensity": 5, "raman_active": true, "kinetic_energy": "O 53%, N 43%"}, {"frequency_cm-1": 780, "symmetry": "A", "relative_intensity": 2, "raman_active": true, "kinetic_energy": "O 55%, N 43%", "motion": "stretches Zr–O and Zr–N"}]}, "ground_state": {"method": "r²SCAN", "program": "dft", "energy_above_hull_meV_per_atom": 36, "magnetic_order": "none"}, "notes_on_the_results": {"notes": ["The second strongest line, at 396 cm⁻¹, is 82% as strong as the strongest, so a small error could make them change places.", "The Born charges, as means over directions and each element's atoms, are 5.33 for Zr, −2.77 for O and −3.44 for N. A line's dipole needn't follow from the mean Born charges, since their principal values run from 4.30 to 6.99 for Zr, from −4.52 to −1.46 for O and from −4.15 to −2.82 for N."]}, "run_times": {"this_property": ["r²SCAN DFPT Γ-point phonons, permittivity and Born charges with their ground state (40 atoms, 3×3×3 k-mesh, further k-points of its own for the field's response): 5.8 min on 16 vCPUs (Intel Xeon 6975P-C)."]}}